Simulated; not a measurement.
{"material": "amorphous Ge₃₆S₅₀Te₁₄", "nominal_atomic_percent": {"Ge": 36.0, "S": 50.0, "Te": 14.0}, "how_its_cells_were_made": "A learned potential (a NEP) cooled 6 melts of about 100 atoms (starting temperature 1200 K) at 0.7 K/ps, under 0.3 GPa, and another, PET-MAD, annealed them. VASP, in r²SCAN+rVV10 without spin, then relaxed each glass's atoms and volume at 0 K. The melts were cooled under a load, which was chosen to bring six trial glasses near their measured densities. So fast a quench leaves more disorder than a real glass has, and the composition may really crystallise or unmix.", "cell": "Number 4 of 6. One cell's values scatter about the glass's.", "atoms_in_the_cell": {"Ge": 36, "S": 50, "Te": 14}, "structure": {"method": "A learned potential's quench, last relaxed in r²SCAN+rVV10 by our DFT code.", "cubic_cell_side_angstrom": 14.049, "positions_angstrom": {"Ge": [[5.1, 10.84, 13.79], [10.08, 11.52, 4.1], [6.51, 9.59, 10.98], [5.99, 2.1, 13.75], [11.59, 11.13, 12.53], [3.49, 11.7, 2.55], [11.96, 6.29, 2.08], [4.58, 3.9, 2.03], [10.08, 5.82, 5.19], [12.97, 1.07, 10.74], [2.49, 1.15, 9.63], [8.42, 4.71, 11.05], [0.28, 5.38, 13.86], [12.85, 1.06, 4.15], [14.01, 9.44, 10.88], [13.33, 12.78, 11.73], [13.87, 5.97, 10.36], [4.6, 6.87, 6.96], [8.2, 13.75, 4.65], [8.24, 9.94, 12.79], [4.97, 8.63, 2.38], [1.06, 12.55, 3.97], [4.72, 13.39, 7.55], [10.52, 9.46, 1.33], [3.27, 9.34, 9.21], [12.15, 5.92, 7.86], [12.65, 12.49, 6.28], [13.67, 3.47, 2.73], [6.64, 5.93, 3.75], [5.48, 4.38, 12.92], [12.76, 1.72, 13.49], [5.66, 1.86, 4.7], [9.65, 1.97, 10.92], [5.64, 6.22, 9.19], [4.36, 6.03, 4.6], [5.2, 10.05, 7.68]], "S": [[3.31, 7.64, 3.48], [7.84, 5.62, 5.58], [1.56, 10.63, 2.95], [9.76, 13.47, 3.05], [11.67, 2.42, 2.83], [7.66, 2.78, 10.2], [9.58, 11.19, 11.48], [0.61, 3.09, 0.75], [3.32, 4.16, 3.86], [3.27, 13.11, 9.23], [1.02, 11.29, 11.52], [4.1, 5.34, 0.38], [0.16, 4.28, 11.73], [4.65, 11.65, 6.21], [6.76, 4.03, 2.56], [9.99, 5.71, 2.96], [4.32, 8.82, 0.25], [12.13, 10.95, 4.73], [13.44, 13.44, 2.83], [4.42, 1.82, 1.32], [6.05, 8.45, 6.33], [0.58, 2.38, 4.45], [10.43, 3.94, 11.63], [9.4, 8.31, 13.8], [3.01, 13.57, 3.63], [12.41, 8.48, 1.98], [11.94, 5.34, 0.13], [9.2, 9.75, 3.11], [11.74, 6.58, 9.98], [7.31, 5.63, 12.8], [11.78, 0.47, 6.01], [8.7, 11.88, 5.82], [11.03, 1.07, 9.41], [6.94, 7.6, 2.34], [0.25, 5.42, 8.23], [11.18, 11.47, 0.67], [5.35, 10.66, 3.21], [1.18, 7.59, 11.18], [4.94, 7.97, 10.53], [7.24, 11.21, 0.29], [13.68, 5.6, 3.34], [4.89, 11.01, 11.6], [6.26, 13.91, 3.66], [3.94, 1.05, 6.36], [0.82, 12.56, 6.18], [12.27, 9.04, 12.19], [3.77, 12.43, 0.47], [2.7, 7.73, 7.65], [13.88, 13.81, 13.69], [0.38, 1.33, 8.95]], "Te": [[8.26, 6.5, 9.2], [4.18, 2.73, 8.32], [5.41, 0.39, 11.95], [4.07, 4.6, 10.67], [11.35, 7.82, 6.29], [8.43, 2.11, 0.54], [13.6, 9.54, 8.3], [7.49, 10.69, 8.86], [11.84, 11.63, 8.58], [7.95, 1.72, 6.37], [11.01, 3.91, 6.71], [2.85, 1.46, 12.18], [9.17, 0.21, 12.79], [7.26, 13.75, 8.26]]}}, "density": {"method": "The volume that VASP's r²SCAN+rVV10 gave after the learned potential's quench.", "known_error": "It was about 4% under the measured density in 32 chalcogenide glasses and films.", "g_per_cm3": 3.6}, "thermal_conductivity": {"method": "Calculated by the harmonic theory of Allen and Feldman, in r²SCAN+rVV10 without spin, by our plane-wave PAW DFT code. That relaxed the cell's atoms again at its volume, to 0.003 eV/Å, and found its force constants by perturbation theory, at 300 eV and Γ. They were interpolated to 4×4×4 wavevectors, with the long-ranged forces of the Born charges. A mode's diffusivity sums its couplings to the others by the heat flux, and we gave that sum's delta function a Gaussian's standard deviation of 0.54 meV, which is four spacings of the lower half of the modes. The modes have Bose–Einstein statistics, and the structure is frozen at every temperature. Anharmonicity, the long free paths of sound waves, any electrons' heat and a film's interfaces are left out.", "known_error": "It usually reads low, and it failed its check on changes. For about 35 chalcogenide glasses and films at room temperature, it gave a median of about 0.75 of the measured value, and 0.6 to 1.15 for eight in ten. Most bulk selenides read about 0.7, as did Ge₂Sb₂Te₅, the best-measured film, while one laboratory's films and two Te-rich glasses mostly read high. It followed the changes among bulk Ge–Ga–Se glasses, but among like tellurides it did worse than assuming none. Other temperatures are unchecked, and many such glasses soften or crystallise below 600 K.", "at_300_k_w_per_m_k": 0.178, "along_x_y_and_z_at_300_k_w_per_m_k": [0.15, 0.196, 0.188], "by_temperature_w_per_m_k": {"100 K": 0.147, "150 K": 0.162, "200 K": 0.17, "250 K": 0.175, "300 K": 0.178, "400 K": 0.181, "500 K": 0.182, "600 K": 0.183}}, "dielectric_response": {"method": "Perturbation theory in r²SCAN+rVV10 by our DFT code, on one shifted k-point, with the ions' part from the harmonic modes at Γ. One soft mode can dominate that part in a cell.", "known_error": "These weren't checked against measurements, and defect levels in a quenched cell's gap can inflate them. In 99 chalcogenide cells the electronic constant was a median 6% above that of a method in VASP, and the static one 9%.", "electronic_dielectric_constant": 6.51, "static_dielectric_constant": 9.86, "mean_born_charges_e": {"Ge": 2.28, "S": -1.56, "Te": -0.29}}, "run_times": ["r²SCAN+rVV10 relaxation, perturbation theory with a field and Allen–Feldman sums in our DFT code (100 atoms): 667 s on 16 vCPUs (AMD EPYC)."]}